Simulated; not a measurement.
{"formula": "CoTi2O5", "space_group": "C2/c", "property": "infrared spectrum", "method": {"name": "r²SCAN+U (U = 2.3 eV on Co and 1.4 eV on Ti), from the harmonic vibrations at Γ and the Born charges, with those charges from Berry phases, and with the electronic permittivity in HSE06", "program": "dft", "known_error": "In our tests of r²SCAN on 200 measured infrared and Raman lines of 41 crystals, half of the frequencies were within 1.6% and nine in ten within 7%, soft ones worst, but no intensity was compared with a measurement; none of those tests was on a magnet."}, "notes": ["In our tests HSE06's electronic permittivity was 5% below the measured one in MnO, and 7 to 25% below PBEsol+U's in four oxides.", "By symmetry, the optical modes are 10Ag + 11Bg, seen in Raman spectra alone; and 12Au + 12Bu, seen in infrared spectra alone.", "Only a few kinds of bond are examined in naming a mode's motion, so it may also stretch others.", "The magnetic order has less symmetry than the atoms, and the modes are averaged over its domains, so any splitting that it causes is left out.", "The lines are at their harmonic, transverse frequencies. Stability away from Γ wasn't calculated. Intensities are areas, averaged over directions and for a mole of the formula as it's written. A relative one has the largest as 100, and is null where symmetry forbids the line. Brackets give the direction of the field that is absorbed. Only the main shares of the kinetic energy are given.", "The remaining notes are on the crystal's structure and ground state.", "In our tests on oxides, the gap in r²SCAN with a U missed measured ones by 0.5 eV on average, and was about as often too wide as too narrow.", "r²SCAN+U can choose the wrong magnetic order, or give one to a crystal that really has none."], "caution": "Some of these results are doubtful; see the notes after them.", "structure": {"cell": {"a": 10.023, "b": 5.147, "c": 7.046, "beta": 110.52}, "sites": [["Co", "4a", 0, 0, 0], ["Ti", "8f", 0.1333, 0.4846, 0.2182], ["O", "4e", 0, 0.2163, 0.25], ["O", "8f", 0.086, 0.3569, 0.944], ["O", "8f", 0.1946, 0.1735, 0.6656]], "relaxed_in": "r²SCAN+U (U = 2.3 eV on Co and 1.4 eV on Ti)", "starting_structure": "a calculated one from the Open Quantum Materials Database"}, "values": {"infrared_active_lines": 24, "strongest_line_cm-1": 251, "its_intensity_km_per_mol": 1573, "total_intensity_km_per_mol": 12223, "highest_polar_longitudinal_frequency_cm-1": 882, "lines": [{"frequency_cm-1": 141, "symmetry": "Bg", "relative_intensity": null, "raman_active": true, "kinetic_energy": "Ti 88%"}, {"frequency_cm-1": 144, "symmetry": "Bu (⊥ b)", "relative_intensity": 16, "raman_active": false, "kinetic_energy": "Co 60%, Ti 35%"}, {"frequency_cm-1": 150, "symmetry": "Au (∥ b)", "relative_intensity": 0, "raman_active": false, "kinetic_energy": "Co 90%"}, {"frequency_cm-1": 156, "symmetry": "Ag", "relative_intensity": null, "raman_active": true, "kinetic_energy": "Ti 97%"}, {"frequency_cm-1": 178, "symmetry": "Bu (⊥ b)", "relative_intensity": 18, "raman_active": false, "kinetic_energy": "Ti 56%, Co 39%"}, {"frequency_cm-1": 182, "symmetry": "Ag", "relative_intensity": null, "raman_active": true, "kinetic_energy": "Ti 74%, O 26%"}, {"frequency_cm-1": 196, "symmetry": "Au (∥ b)", "relative_intensity": 3, "raman_active": false, "kinetic_energy": "Co 50%, Ti 37%"}, {"frequency_cm-1": 209, "symmetry": "Bg", "relative_intensity": null, "raman_active": true, "kinetic_energy": "O 87%"}, {"frequency_cm-1": 224, "symmetry": "Bu (⊥ b)", "relative_intensity": 14, "raman_active": false, "kinetic_energy": "Co 78%"}, {"frequency_cm-1": 232, "symmetry": "Au (∥ b)", "relative_intensity": 0, "raman_active": false, "kinetic_energy": "O 66%, Co 24%"}, {"frequency_cm-1": 251, "symmetry": "Bu (⊥ b)", "relative_intensity": 100, "raman_active": false, "kinetic_energy": "O 53%, Co 33%"}, {"frequency_cm-1": 255, "symmetry": "Bu (⊥ b)", "relative_intensity": 90, "raman_active": false, "kinetic_energy": "O 67%, Ti 20%"}, {"frequency_cm-1": 257, "symmetry": "Au (∥ b)", "relative_intensity": 8, "raman_active": false, "kinetic_energy": "O 47%, Ti 27%, Co 26%"}, {"frequency_cm-1": 268, "symmetry": "Ag", "relative_intensity": null, "raman_active": true, "kinetic_energy": "O 83%, Ti 17%"}, {"frequency_cm-1": 279, "symmetry": "Au (∥ b)", "relative_intensity": 23, "raman_active": false, "kinetic_energy": "Co 62%, O 32%"}, {"frequency_cm-1": 281, "symmetry": "Bg", "relative_intensity": null, "raman_active": true, "kinetic_energy": "Ti 61%, O 39%"}, {"frequency_cm-1": 282, "symmetry": "Ag", "relative_intensity": null, "raman_active": true, "kinetic_energy": "O 85%, Ti 15%"}, {"frequency_cm-1": 314, "symmetry": "Bg", "relative_intensity": null, "raman_active": true, "kinetic_energy": "O 84%, Ti 16%"}, {"frequency_cm-1": 326, "symmetry": "Bu (⊥ b)", "relative_intensity": 9, "raman_active": false, "kinetic_energy": "O 58%, Ti 28%"}, {"frequency_cm-1": 332, "symmetry": "Au (∥ b)", "relative_intensity": 0, "raman_active": false, "kinetic_energy": "O 65%, Ti 23%"}, {"frequency_cm-1": 358, "symmetry": "Bu (⊥ b)", "relative_intensity": 51, "raman_active": false, "kinetic_energy": "O 88%"}, {"frequency_cm-1": 364, "symmetry": "Bg", "relative_intensity": null, "raman_active": true, "kinetic_energy": "O 72%, Ti 28%"}, {"frequency_cm-1": 380, "symmetry": "Ag", "relative_intensity": null, "raman_active": true, "kinetic_energy": "O 91%"}, {"frequency_cm-1": 390, "symmetry": "Bu (⊥ b)", "relative_intensity": 86, "raman_active": false, "kinetic_energy": "O 90%", "motion": "stretches Ti–O"}, {"frequency_cm-1": 401, "symmetry": "Au (∥ b)", "relative_intensity": 4, "raman_active": false, "kinetic_energy": "O 72%, Ti 22%"}, {"frequency_cm-1": 406, "symmetry": "Bg", "relative_intensity": null, "raman_active": true, "kinetic_energy": "O 73%, Ti 27%"}, {"frequency_cm-1": 422, "symmetry": "Ag", "relative_intensity": null, "raman_active": true, "kinetic_energy": "O 77%, Ti 23%", "motion": "stretches Ti–O"}, {"frequency_cm-1": 426, "symmetry": "Bu (⊥ b)", "relative_intensity": 74, "raman_active": false, "kinetic_energy": "O 90%", "motion": "stretches Ti–O"}, {"frequency_cm-1": 439, "symmetry": "Au (∥ b)", "relative_intensity": 46, "raman_active": false, "kinetic_energy": "O 59%, Ti 39%", "motion": "stretches Ti–O"}, {"frequency_cm-1": 457, "symmetry": "Bg", "relative_intensity": null, "raman_active": true, "kinetic_energy": "O 83%, Ti 17%", "motion": "stretches Ti–O"}, {"frequency_cm-1": 459, "symmetry": "Au (∥ b)", "relative_intensity": 97, "raman_active": false, "kinetic_energy": "O 57%, Ti 42%", "motion": "stretches Ti–O"}, {"frequency_cm-1": 464, "symmetry": "Bg", "relative_intensity": null, "raman_active": true, "kinetic_energy": "O 99%"}, {"frequency_cm-1": 471, "symmetry": "Ag", "relative_intensity": null, "raman_active": true, "kinetic_energy": "O 71%, Ti 29%"}, {"frequency_cm-1": 506, "symmetry": "Bu (⊥ b)", "relative_intensity": 22, "raman_active": false, "kinetic_energy": "O 75%, Ti 25%", "motion": "stretches Ti–O"}, {"frequency_cm-1": 528, "symmetry": "Bg", "relative_intensity": null, "raman_active": true, "kinetic_energy": "O 91%", "motion": "stretches Ti–O"}, {"frequency_cm-1": 542, "symmetry": "Au (∥ b)", "relative_intensity": 5, "raman_active": false, "kinetic_energy": "O 78%, Ti 21%", "motion": "stretches Ti–O"}, {"frequency_cm-1": 547, "symmetry": "Ag", "relative_intensity": null, "raman_active": true, "kinetic_energy": "O 92%", "motion": "stretches Ti–O"}, {"frequency_cm-1": 562, "symmetry": "Bu (⊥ b)", "relative_intensity": 9, "raman_active": false, "kinetic_energy": "O 97%"}, {"frequency_cm-1": 570, "symmetry": "Ag", "relative_intensity": null, "raman_active": true, "kinetic_energy": "O 86%", "motion": "stretches Ti–O"}, {"frequency_cm-1": 590, "symmetry": "Bg", "relative_intensity": null, "raman_active": true, "kinetic_energy": "O 67%, Ti 33%", "motion": "stretches Ti–O"}, {"frequency_cm-1": 613, "symmetry": "Au (∥ b)", "relative_intensity": 36, "raman_active": false, "kinetic_energy": "O 74%, Ti 25%", "motion": "stretches Ti–O"}, {"frequency_cm-1": 623, "symmetry": "Ag", "relative_intensity": null, "raman_active": true, "kinetic_energy": "O 86%", "motion": "stretches Ti–O"}, {"frequency_cm-1": 720, "symmetry": "Au (∥ b)", "relative_intensity": 0, "raman_active": false, "kinetic_energy": "O 96%", "motion": "stretches Ti–O"}, {"frequency_cm-1": 728, "symmetry": "Bu (⊥ b)", "relative_intensity": 66, "raman_active": false, "kinetic_energy": "O 96%", "motion": "stretches Ti–O"}, {"frequency_cm-1": 769, "symmetry": "Bg", "relative_intensity": null, "raman_active": true, "kinetic_energy": "O 94%", "motion": "stretches Ti–O"}]}, "ground_state": {"method": "r²SCAN+U", "program": "dft", "energy_above_hull_meV_per_atom": 25, "magnetic_order": "antiferromagnetic"}, "notes_on_the_results": {"notes": ["The second strongest line, at 459 cm⁻¹, is 97% as strong as the strongest, so a small error could make them change places.", "The Born charges, as means over directions and each element's atoms, are 2.28 for Co, 5.55 for Ti and −2.68 for O. A line's dipole needn't follow from the mean Born charges, since their principal values run from 1.85 to 2.76 for Co and from −4.96 to −1.11 for O.", "The remaining notes are on the crystal's structure and ground state.", "The crystal lies 25 meV per atom above another structure of this formula, one from the Materials Project in space group Cmcm."]}, "run_times": {"this_property": ["r²SCAN+U finite-difference Γ-point phonons with their ground state (32 atoms, 60 k-points, spin-polarised): 24 min on 16 vCPUs (AMD EPYC).", "r²SCAN+U single point with Berry-phase polarisation, 49 runs (32 atoms, 80 k-points, spin-polarised): 18 s to 2.6 min each on 16 vCPUs, summing to 63 min.", "HSE06 single point (32 atoms, 18 k-points, spin-polarised): 19 min on 16 vCPUs (Intel Xeon).", "HSE06 DFPT permittivity and Born charges with their ground state (32 atoms, 18 k-points, further k-points of its own for the field's response, spin-polarised): 5.0 min on 32 vCPUs (AMD EPYC).", "Together these used 31 vCPU-hours."]}}